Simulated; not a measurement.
{"material": "amorphous SiO₂/largely crystalline HfO₂ with an oxide layer of Ta, at 3.6×10¹⁴ cations/cm²", "family": "thinner and thicker dipole layers between amorphous silica and largely crystalline hafnia", "design": {"dopant": "Ta", "codopant": null, "share": 50, "cations": 4}, "added_cations_1e14_per_cm2": {"Ta": 3.63}, "method": "Learned potentials made this structure. NEP89 quenched the two films, and PET-MAD relaxed them, and then, with every mass set to 25 u, melted the middle of the stack at 5000 K, held it at 3200 K for 4.5 ps, cooled it to 1400 K in 9 ps and then to 100 K, and relaxed it. r²SCAN at 500 eV (PAW, Γ point, dipole correction) then relaxed it for up to 12 steps, towards 0.12 eV/Å. Atoms tagged 0 stayed where the potentials put them, and those tagged 2 moved as one body. The undoped stacks' and crystalline oxides' values were calculated beforehand in the DFT code, with the same PAW files. A threshold shift is the vacuum step of a blank, which is the same stack with a layer of HfO₂, less this stack's. The blank's layer has as many cations as this one. What HSE06 adds to the blank is taken from a blank with eight. No cell was tested for whether bonds still join the silica to the hafnia.", "check_against_measurements": "At this dose the method failed its check. With La, Al and Y, mean shifts from the blank were 0.165 V off, where predicting no shift gives 0.166, though the three came out in the measured order. From the stack with no layer, which wasn't the check's zero, they were 0.05 V off. The measured values were interpolated or scaled from other doses, and the other elements and quantities are unchecked at this one. Measured with Ta alone, in other stacks: about +0.1 V from a cap of unknown dose (Sato et al., VLSI Symposium 2008).", "limits": "There is no silicon channel, gate metal or fixed charge, and the layer was put at the interface by hand. The potentials have no explicit long-range electrostatics. PET-MAD's energies favour large dipoles more than r²SCAN's do, so it probably exaggerates differences between layers. The slab's free faces can set its gap. The melt's height is fixed by an assumed volume for each oxide, which the added thickness mostly repeats.", "note": "This is one small glass. Its step scatters from glass to glass by 0.6 to 1.2 V, depending on the layer, so only the mean of many is a prediction. A state's shares are as the DFT code divides it among the atoms, and another division would give other shares.", "zero_of_the_shifts": "The blank only adds HfO₂ to HfO₂, which should shift nothing, yet its vacuum step lies 0.21 ± 0.05 V from that of the stack with no layer, for an unknown cause. So the zero of these shifts is unsure by about that much, and those from the blank were mostly more negative than the measured ones.", "threshold_shift_of_all_cells_V": {"mean": -0.264, "standard_error": 0.068, "cells": 128, "mean_from_the_stack_with_no_layer": -0.051}, "r2SCAN": {"vacuum_step_hafnia_less_silica_eV": -2.166, "slab_gap_eV": 3.543, "highest_filled_state_shares": {"Si": 0.01, "O": 0.96, "Hf": 0.02, "Ta": 0.01}, "lowest_empty_state_shares": {"Si": 0.0, "O": 0.37, "Hf": 0.07, "Ta": 0.56}, "threshold_shift_V": 0.341, "largest_force_left_eV_per_angstrom": 0.928, "dopants": {"Ta": {"effective_coordination_number": 5.0, "oxygen_bond_angstrom": 1.945, "share_of_its_oxygens_on_Si": 0.25, "share_of_its_oxygens_on_Hf": 0.7}}, "Si_O_Si_bridges": 43, "oxygens_on_one_Si": 10, "O_O_bonds": 0}, "structure_from_the_learned_potentials": {"cell_angstrom": [10.5, 10.5, 28.0], "elements": "Si O Si O O O O O O Si O O Si O O O Si O O O Si O O O Si O O O O O Si O Si Si Si Si Si Si O O O O O Si Si O O O Si O O Si O Si Si O O Si O Si O O O O Si O O O O O Si O O Hf O O O O O O O O Hf Hf O Hf O O Hf O O O O O O O O O Hf Hf Hf Hf Hf Hf Hf O Hf O O O O O Hf Hf Hf Hf O O O Hf O O O Hf O O O Hf O O O O O Hf Hf O O O O Hf O Hf O O O Ta O O Ta O O Ta O O O Ta O O", "tags": "00101001100001000111111100000101000011100011011011010110011001000110111021122122111211212121211222121211122111121121221122221122221212211212122111111111111111", "positions_angstrom": [[4.132, 8.754, 5.876], [2.688, 8.373, 5.174], [9.781, 9.393, 12.155], [7.721, 10.191, 6.237], [10.232, 0.122, 11.195], [3.812, 10.216, 6.484], [1.936, 1.716, 5.994], [4.202, 2.774, 10.18], [4.074, 10.469, 10.389], [5.612, 3.394, 6.588], [0.353, 2.418, 8.084], [10.269, 0.332, 6.59], [8.254, 7.881, 8.411], [9.773, 2.547, 10.281], [8.756, 3.938, 7.846], [3.432, 5.638, 8.294], [9.342, 2.672, 8.677], [1.869, 1.541, 10.494], [5.442, 3.484, 12.871], [6.744, 3.185, 10.559], [4.147, 8.844, 10.824], [5.564, 5.397, 10.052], [8.095, 3.787, 12.689], [1.378, 6.379, 9.976], [0.407, 1.832, 6.546], [3.043, 1.366, 8.263], [9.001, 9.326, 8.394], [4.945, 4.82, 6.164], [0.233, 7.231, 5.495], [10.208, 8.064, 11.337], [9.237, 6.753, 5.934], [3.358, 8.034, 9.663], [8.638, 3.799, 6.219], [2.546, 6.866, 8.919], [3.883, 5.871, 6.739], [1.753, 7.31, 6.021], [0.552, 6.658, 11.388], [6.824, 2.945, 12.151], [6.864, 1.368, 12.394], [9.83, 2.774, 5.718], [2.514, 5.866, 5.844], [5.71, 3.415, 8.192], [0.662, 1.998, 12.659], [1.161, 2.416, 14.124], [7.04, 8.724, 6.018], [8.503, 0.851, 14.344], [6.267, 10.072, 14.282], [8.46, 1.379, 8.199], [5.465, 3.755, 9.746], [0.812, 1.355, 15.37], [4.424, 7.41, 6.764], [8.539, 5.351, 12.494], [5.634, 8.903, 5.214], [6.472, 6.681, 10.629], [0.376, 1.598, 11.115], [9.16, 6.843, 7.557], [8.917, 5.226, 5.506], [3.346, 1.38, 9.863], [7.765, 7.128, 9.733], [3.354, 1.25, 6.695], [6.888, 8.104, 7.539], [9.854, 5.526, 11.556], [7.098, 3.296, 5.922], [4.581, 2.198, 6.184], [8.854, 0.055, 7.35], [2.736, 2.8, 14.26], [8.152, 9.553, 12.392], [1.863, 7.658, 7.641], [7.211, 6.151, 11.988], [5.605, 8.046, 10.813], [7.424, 0.184, 13.324], [8.114, 7.74, 5.271], [9.15, 1.575, 22.772], [6.71, 5.225, 17.066], [7.953, 5.094, 19.143], [6.342, 1.572, 22.822], [9.151, 5.077, 22.769], [8.47, 8.568, 19.036], [1.412, 3.324, 21.01], [3.907, 8.573, 22.773], [5.322, 8.68, 19.162], [2.133, 8.346, 15.254], [3.056, 7.372, 13.796], [10.446, 10.322, 22.398], [5.218, 4.931, 18.448], [3.98, 3.304, 18.749], [3.902, 1.58, 22.768], [2.732, 5.013, 19.227], [7.779, 1.574, 21.299], [5.176, 2.343, 15.653], [3.943, 6.823, 20.813], [3.555, 8.61, 12.298], [9.157, 8.575, 22.772], [5.799, 4.792, 15.443], [0.135, 9.786, 17.191], [3.899, 5.077, 22.773], [6.34, 5.073, 22.823], [3.936, 3.33, 20.813], [1.552, 1.562, 17.285], [5.196, 6.824, 22.399], [9.183, 10.47, 18.621], [2.53, 5.075, 21.297], [9.144, 3.328, 18.628], [9.217, 6.714, 18.705], [4.447, 6.981, 18.709], [6.662, 3.324, 21.009], [10.448, 6.824, 22.394], [1.017, 5.857, 15.846], [2.765, 10.433, 17.215], [8.042, 1.593, 19.212], [0.007, 1.638, 18.537], [9.188, 3.323, 20.815], [1.846, 8.524, 17.151], [9.543, 10.005, 15.342], [7.778, 5.074, 21.298], [4.248, 10.268, 18.69], [9.19, 10.322, 20.815], [1.092, 5.074, 22.82], [0.531, 7.135, 17.997], [6.49, 1.54, 16.85], [1.091, 1.573, 22.826], [6.348, 8.575, 22.824], [6.665, 10.323, 21.007], [5.191, 3.324, 22.396], [8.107, 8.578, 15.522], [8.238, 0.387, 16.919], [6.666, 6.825, 21.012], [5.198, 10.322, 22.397], [1.415, 10.324, 21.01], [3.941, 10.321, 20.816], [2.826, 8.617, 19.059], [9.191, 6.825, 20.812], [2.784, 1.598, 19.161], [2.534, 8.575, 21.299], [2.528, 1.574, 21.299], [8.697, 5.89, 16.795], [0.057, 4.994, 19.074], [1.418, 6.826, 21.005], [2.503, 3.444, 17.284], [10.442, 3.323, 22.399], [5.553, 10.076, 16.931], [7.783, 8.574, 21.3], [1.098, 8.572, 22.822], [5.269, 1.712, 18.455], [0.158, 3.682, 14.376], [9.954, 5.035, 15.42], [10.397, 9.408, 13.659], [8.952, 5.83, 14.01], [6.193, 8.713, 15.696], [10.428, 3.818, 16.987], [1.543, 6.659, 12.648], [1.447, 5.248, 17.757], [3.6, 5.416, 14.124], [4.925, 7.805, 14.767], [6.024, 7.158, 17.185], [4.463, 3.793, 14.426], [2.944, 6.661, 17.359], [7.606, 3.273, 17.194]]}, "structure_after_r2SCAN": {"cell_angstrom": [10.5, 10.5, 28.0], "elements": "Si O Si O O O O O O Si O O Si O O O Si O O O Si O O O Si O O O O O Si O Si Si Si Si Si Si O O O O O Si Si O O O Si O O Si O Si Si O O Si O Si O O O O Si O O O O O Si O O Hf O O O O O O O O Hf Hf O Hf O O Hf O O O O O O O O O Hf Hf Hf Hf Hf Hf Hf O Hf O O O O O Hf Hf Hf Hf O O O Hf O O O Hf O O O Hf O O O O O Hf Hf O O O O Hf O Hf O O O Ta O O Ta O O Ta O O O Ta O O", "tags": "00101001100001000111111100000101000011100011011011010110011001000110111021122122111211212121211222121211122111121121221122221122221212211212122111111111111111", "positions_angstrom": [[4.132, 8.754, 5.876], [2.688, 8.373, 5.174], [9.829, 9.484, 11.778], [7.721, 10.191, 6.237], [10.46, 0.185, 10.899], [3.812, 10.216, 6.484], [1.936, 1.716, 5.994], [4.281, 2.835, 10.184], [4.066, 10.537, 10.363], [5.612, 3.394, 6.588], [0.353, 2.418, 8.084], [10.269, 0.332, 6.59], [8.254, 7.881, 8.411], [9.767, 2.632, 10.271], [8.756, 3.938, 7.846], [3.432, 5.638, 8.294], [9.342, 2.672, 8.677], [1.961, 1.782, 10.465], [5.498, 3.531, 12.981], [6.786, 3.475, 10.541], [4.122, 8.919, 10.767], [5.477, 5.526, 9.982], [8.118, 3.874, 12.692], [1.428, 6.314, 9.975], [0.407, 1.832, 6.546], [3.043, 1.366, 8.263], [9.001, 9.326, 8.394], [4.945, 4.82, 6.164], [0.233, 7.231, 5.495], [10.237, 8.115, 11.03], [9.237, 6.753, 5.934], [3.342, 8.058, 9.646], [8.638, 3.799, 6.219], [2.546, 6.866, 8.919], [3.883, 5.871, 6.739], [1.753, 7.31, 6.021], [0.504, 6.693, 11.278], [6.829, 3.085, 12.099], [6.809, 1.487, 12.091], [9.83, 2.774, 5.718], [2.514, 5.866, 5.844], [5.71, 3.415, 8.192], [0.685, 2.066, 12.55], [1.279, 2.669, 13.894], [7.04, 8.724, 6.018], [8.458, 0.913, 13.936], [6.284, 9.956, 13.671], [8.46, 1.379, 8.199], [5.461, 3.879, 9.703], [0.815, 1.703, 15.146], [4.424, 7.41, 6.764], [8.495, 5.444, 12.377], [5.634, 8.903, 5.214], [6.416, 6.765, 10.586], [0.451, 1.71, 10.992], [9.16, 6.843, 7.557], [8.917, 5.226, 5.506], [3.402, 1.471, 9.836], [7.742, 7.161, 9.737], [3.354, 1.25, 6.695], [6.888, 8.104, 7.539], [9.777, 5.598, 11.399], [7.098, 3.296, 5.922], [4.581, 2.198, 6.184], [8.854, 0.055, 7.35], [2.86, 3.005, 14.171], [8.205, 9.729, 11.835], [1.863, 7.658, 7.641], [7.123, 6.195, 11.947], [5.582, 8.142, 10.803], [7.453, 0.238, 12.858], [8.114, 7.74, 5.271], [9.4, 2.079, 22.351], [6.979, 5.705, 16.678], [8.209, 5.593, 18.751], [6.591, 2.077, 22.402], [9.4, 5.582, 22.349], [8.648, 9.049, 18.681], [1.661, 3.828, 20.59], [4.156, 9.078, 22.352], [5.492, 9.168, 18.659], [1.845, 8.835, 14.92], [2.865, 7.614, 13.742], [10.695, 10.826, 21.978], [5.512, 5.441, 18.105], [4.31, 3.742, 18.185], [4.151, 2.084, 22.347], [3.054, 5.525, 18.802], [8.028, 2.079, 20.878], [5.039, 3.136, 16.302], [4.192, 7.327, 20.393], [3.481, 8.695, 12.232], [9.406, 9.08, 22.352], [6.045, 5.206, 15.088], [0.226, 10.125, 16.897], [4.148, 5.582, 22.353], [6.59, 5.577, 22.403], [4.186, 3.835, 20.392], [1.742, 2.148, 16.916], [5.445, 7.328, 21.978], [9.424, 10.919, 18.235], [2.779, 5.579, 20.876], [9.416, 3.849, 18.232], [9.442, 7.225, 18.298], [4.665, 7.422, 18.303], [6.911, 3.829, 20.589], [10.698, 7.328, 21.974], [1.299, 6.279, 15.464], [2.902, 10.951, 16.828], [8.195, 2.099, 18.738], [0.216, 2.106, 18.179], [9.437, 3.827, 20.395], [1.998, 9.07, 16.811], [9.607, 10.231, 15.004], [8.028, 5.579, 20.878], [4.401, 10.762, 18.304], [9.44, 10.827, 20.394], [1.341, 5.579, 22.4], [0.773, 7.615, 17.669], [6.832, 2.036, 16.969], [1.34, 2.077, 22.406], [6.597, 9.08, 22.404], [6.914, 10.827, 20.586], [5.44, 3.829, 21.976], [8.127, 8.952, 15.33], [8.436, 0.843, 16.576], [6.916, 7.33, 20.592], [5.448, 10.827, 21.976], [1.664, 10.829, 20.59], [4.19, 10.825, 20.395], [2.998, 9.136, 18.714], [9.44, 7.33, 20.392], [2.993, 2.158, 18.71], [2.783, 9.08, 20.878], [2.777, 2.079, 20.879], [9.005, 6.318, 16.447], [0.307, 5.469, 18.677], [1.667, 7.33, 20.584], [2.673, 4.027, 16.871], [10.691, 3.827, 21.978], [5.762, 10.705, 16.5], [8.032, 9.079, 20.879], [1.347, 9.077, 22.401], [5.565, 2.047, 18.524], [0.43, 4.071, 13.986], [10.233, 5.395, 15.059], [10.316, 9.495, 13.315], [8.964, 6.061, 13.817], [6.161, 9.16, 15.414], [10.648, 4.196, 16.581], [1.381, 6.768, 12.634], [1.726, 5.783, 17.395], [3.675, 5.685, 14.032], [4.569, 8.366, 14.934], [6.262, 7.594, 16.812], [4.535, 4.138, 14.467], [3.147, 7.197, 16.961], [7.889, 3.775, 16.812]]}, "run_times": ["melt and quench of 2 cells with the learned potential PET-MAD, 64 runs (158 atoms): 1,997 to 5,531 s each on 4 vCPUs (AMD EPYC, Intel Xeon).", "r²SCAN relaxation, 128 runs (158 atoms): 118 to 1,079 s each on 16 vCPUs (AMD EPYC, Intel Xeon).", "HSE06 single point, 4 runs (158 atoms): 459 to 984 s each on 16 vCPUs (AMD EPYC, Intel Xeon)."]}